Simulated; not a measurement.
{"formula": "RbCuMnS2", "space_group": "I-4m2", "property": "refractive index and optical absorption", "method": {"name": "r²SCAN by independent particles, moved to HSE06's gap, without excitons, local fields, phonons or spin–orbit coupling", "program": "dft", "known_error": "We have no test on magnets, and in our tests on 54 other crystals with direct gaps over 1.2 eV, it missed the refractive index measured below the gap by 3% on average."}, "notes": ["In a magnet one shift for all transitions is crude, and those within an ion's own shell, which colour many such crystals, are missing.", "The onsets share the error of HSE06's gap. In our tests on 44 magnetic insulators of 3d metals, HSE06 missed the measured gap, mostly an edge of absorption, by 0.7 eV on average, and was usually too wide.", "The remaining notes are on the crystal's structure and ground state.", "r²SCAN can choose the wrong magnetic order, or give one to a crystal that really has none."], "caution": "Some of these results are doubtful; see the notes after them.", "values": {"refractive_index_at_long_wavelengths": 2.28, "electronic_permittivity": 5.21, "refractive_index_at_589_nm": 2.43, "refractive_index_at_589_nm_by_polarisation": {"across c": 2.51, "along c": 2.25}, "birefringence_at_long_wavelengths": 0.2, "birefringence_at_589_nm": 0.264, "abbe_number": 10, "onset_of_direct_absorption_at_1_per_μm_eV": 3.13, "onset_above_band_gap_eV": 0.12, "onset_of_direct_absorption_at_10_per_μm_eV": 3.46, "direct_absorption_at_589_nm_per_μm": 0, "efficiency_of_an_ideal_solar_cell_0.5_μm_thick_by_direct_absorption_percent": 3.1}, "structure": {"cell": {"a": 3.961, "c": 13.666}, "sites": [["Rb", "2a", 0, 0, 0], ["Cu", "2c", 0, 0.5, 0.25], ["Mn", "2d", 0, 0.5, 0.75], ["S", "4e", 0, 0, 0.3491]], "relaxed_in": "r²SCAN", "starting_structure": "a calculated one from the Materials Project"}, "ground_state": {"method": "r²SCAN", "program": "dft", "energy_above_hull_meV_per_atom": 0, "magnetic_order": "antiferromagnetic"}, "notes_on_the_results": {"notes": ["Every transition is moved up by 0.86 eV, which makes the least direct gap 3.09 eV, as in HSE06. The band gap in HSE06 is 3.00 eV, and without phonons nothing is absorbed between the two.", "The transition across r²SCAN's least direct gap is weak: its Kane energy 2|p|²/m is 0.71 eV, as a mean over polarisations (1.1 across c and 0.00 along c). That is summed over the 2 transitions within about 0.03 eV of the lowest. The first transition at that point whose mean Kane energy is 1 eV or more lies 1.40 eV higher.", "Some polarisation reaches 1 per μm at 3.11 eV, and at 3.22 eV all of them do, a spread of 0.11 eV. By axis, it is first reached at 3.11 eV across c and 3.22 eV along c.", "Up to 10 eV, the mean ε₂, smoothed by 0.1 eV, has 5 peaks, of which the lowest in energy and the most prominent are 6.5 at 3.8 eV, 5.1 at 4.5 eV, 6.8 at 7.3 eV and 6.3 at 8.9 eV.", "Sunlight (AM1.5G) offers 1.8 mA/cm² above the band gap of 3.00 eV, of which a film 500 nm thick on a mirror, with no reflection at its front, absorbs 1.3 by direct transitions. With only the radiative loss of a perfect absorber with that gap, a film's efficiency would be 3.1%.", "The order of its spins splits polarisations that the given structure makes alike, so the spread of the onsets is unsure, and the birefringence may owe something to that order.", "The remaining notes are on the crystal's structure and ground state.", "Without a U, the gap in r²SCAN of a compound with moments on an open d shell can be several times too narrow."]}, "run_times": {"this_property": ["HSE06 single point with band energies (10 atoms, 36 k-points, bands at 5 k-points, spin-polarised): 25 s on 16 vCPUs (AMD EPYC).", "r²SCAN single point with independent-particle optics (10 atoms, 200 k-points, 100-point k-mesh for the optics, 106 bands, k·p interpolation between the k-points, spin-polarised): 3.9 min on 4 vCPUs (Intel Xeon).", "r²SCAN single point with independent-particle optics (10 atoms, 200 k-points, 1 k-point for the optics, 27 empty bands, spin-polarised): 2.9 min on 4 vCPUs (Intel Xeon).", "Together these used 34 vCPU-minutes."]}}